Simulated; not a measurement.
{"formula": "KHgI3", "space_group": "Pna2_1", "property": "band gap", "method": {"name": "HSE06, without phonons or spin–orbit coupling, but for the values that name the coupling", "program": "dft", "known_error": "In our tests on 150 semiconductors to which it gave 1 to 4 eV, HSE06 missed the measured gap by 0.3 eV on average, and was up to about 1 eV too narrow in ionic ones."}, "notes": ["The change that spin–orbit coupling makes to the gap is from HSE06 made self-consistent with it.", "HSE06's band edges weren't searched for again with the coupling, so its gap with that may really be narrower.", "In our tests on 16 gaps under 4 eV, HSE06 with the coupling was 0.2 eV narrower than measured on average, and it can be 1 eV narrower in an ionic crystal."], "caution": "The crystal's structure or ground state is in some doubt; see the notes after the results.", "structure": {"cell": {"a": 8.439, "b": 8.252, "c": 11.653}, "sites": [["K", "4a", 0.1147, 0.0806, 0], ["Hg", "4a", 0.3262, 0.1412, 0.3404], ["I", "4a", -0.0558, 0.6861, 1.0063], ["I", "4a", 0.308, 0.3452, 0.8007], ["I", "4a", 0.2757, 0.3804, 0.1791]], "relaxed_in": "r²SCAN+rVV10", "starting_structure": "a calculated one from the Materials Project"}, "values": {"band_gap_eV": 2.88, "gap_type": "direct", "valence_top_at": "Γ", "conduction_bottom_at": "Γ", "least_direct_gap_eV": 2.88, "band_gap_with_spin_orbit_eV": 2.6, "least_direct_gap_with_spin_orbit_eV": 2.6}, "ground_state": {"method": "r²SCAN+rVV10", "program": "dft", "energy_above_hull_meV_per_atom": 1, "band_gap_eV": 2.29, "band_gap_with_spin_orbit_eV": 2.04, "magnetic_order": "none"}, "notes_on_the_results": {"notes": ["The remaining notes are on the crystal's structure and ground state.", "The crystal's relaxation moved far from the starting structure.", "The ground state's band edges weren't searched for again with spin–orbit coupling, so its gap with that may be too wide."]}, "run_times": {"this_property": ["HSE06 single point with band energies (20 atoms, 8 k-points, bands at 4 k-points): 22 s on 32 vCPUs (AMD EPYC).", "HSE06 single point (20 atoms, 4 k-points): 11 s on 32 vCPUs (Intel Xeon).", "HSE06+SOC single point (20 atoms, 4 k-points): 35 s on 32 vCPUs (AMD EPYC).", "Together these used 36 vCPU-minutes."]}}